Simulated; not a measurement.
{"formula": "SrCa5Sb4", "space_group": "C2/m", "property": "electric field gradients and quadrupole couplings", "method": {"name": "r²SCAN+rVV10", "program": "dft", "known_error": "In our tests on 74 crystals, 83 quadrupole couplings of various elements lay typically 10% from the measured ones, and within 25% four times in five, though small ones can be far off."}, "notes": ["The gradients are for atoms at rest. Vzz is the tensor's principal value of largest size. A coupling is the size of eQVzz/h, for the isotope's tabulated quadrupole moment Q (Stone, IAEA, INDC(NDS)-0833, 2021). A site's number counts its element's sites in the structure's order.", "Spin–orbit coupling is left out, which can move the gradients at and beside Sb. In our tests it moved some heavy elements' by next to nothing, and Bi's in Bi₂Se₃ by over half.", "The remaining notes are on the crystal's structure and ground state.", "Without spin–orbit coupling, a narrow gap in r²SCAN+rVV10 of a compound of Sb, Te, Hg or Tl can be too wide as well as too narrow."], "structure": {"cell": {"a": 17.311, "b": 5.066, "c": 7.878, "beta": 94.4}, "sites": [["Sr", "2a", 0, 0, 0], ["Ca", "2c", 0, 0, 0.5], ["Ca", "4i", 0.3303, 0, 0.9979], ["Ca", "4i", 0.3425, 0, 0.5245], ["Sb", "4i", 0.19, 0, 0.2461], ["Sb", "4i", 0.4686, 0, 0.2588]], "relaxed_in": "r²SCAN+rVV10", "starting_structure": "a calculated one from the Alexandria database"}, "values": {"sites": {"Sr": {"Vzz_1e21_V_per_m2": 6.31, "asymmetry": 0.44, "isotope": "87Sr", "quadrupole_coupling_size_MHz": 46.5, "highest_NQR_line_MHz": 7.63}, "Ca1": {"Vzz_1e21_V_per_m2": 5.37, "asymmetry": 0.32, "isotope": "43Ca", "quadrupole_coupling_size_MHz": 5.3, "highest_NQR_line_MHz": 1.12}, "Ca2": {"Vzz_1e21_V_per_m2": -1.76, "asymmetry": 0.05, "isotope": "43Ca", "quadrupole_coupling_size_MHz": 1.74, "highest_NQR_line_MHz": 0.373}, "Ca3": {"Vzz_1e21_V_per_m2": -1.59, "asymmetry": 0.54, "isotope": "43Ca", "quadrupole_coupling_size_MHz": 1.57, "highest_NQR_line_MHz": 0.325}, "Sb1": {"Vzz_1e21_V_per_m2": -5.1, "asymmetry": 0.69, "Vzz_axis": "along b", "isotope": "121Sb", "quadrupole_coupling_size_MHz": 66.9, "highest_NQR_line_MHz": 18.6}, "Sb2": {"Vzz_1e21_V_per_m2": -8.7, "asymmetry": 0.22, "Vzz_axis": "at 42° to its shortest bond (to Ca)", "isotope": "121Sb", "quadrupole_coupling_size_MHz": 114, "highest_NQR_line_MHz": 33.9}}}, "ground_state": {"method": "r²SCAN+rVV10", "program": "dft", "energy_above_hull_meV_per_atom": 82, "magnetic_order": "none"}, "notes_on_the_results": {"notes": ["By Löwdin's projections, Sb1's p orbital along the axis of Vzz holds 1.47 electrons, and the two across it 1.44 each on average; Sb2's p orbital along the axis of Vzz holds 1.41 electrons, and the two across it 1.40 each on average. These counts move charge from anions to cations, so they compare only between sites with like neighbours, and to about 0.03 electron. In our tests an imbalance of under 0.2 electron followed the gradient poorly."]}, "run_times": {"this_property": ["r²SCAN+rVV10 single point with electric field gradients (10 atoms, 128 k-points): 10 s on 16 vCPUs (AMD EPYC).", "r²SCAN+rVV10 single point (10 atoms, 128 k-points): 12 s on 16 vCPUs (AMD EPYC).", "Together these used 5.9 vCPU-minutes."]}}